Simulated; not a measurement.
{"formula": "Sc3ZrCu2", "space_group": "P4mm", "property": "a calculation that gave no result", "of": {"calculation": "magnetocrystalline anisotropy", "settings": {"functional": "r2SCAN", "self-consistent": false}}, "method": {"name": "magnetocrystalline anisotropy, for the crystal as relaxed in r²SCAN", "program": "dft"}, "notes": ["The remaining notes are on the crystal's structure and ground state.", "r²SCAN can give a metal moments that are too large, or that the real one lacks, and can choose the wrong order."], "caution": "The crystal's structure or ground state is in some doubt; see the notes after the results.", "structure": {"cell": {"a": 3.222, "c": 11.267}, "sites": [["Sc", "1a", 0, 0, 0], ["Sc", "1a", 0, 0, 0.2916], ["Sc", "1b", 0.5, 0.5, 0.5014], ["Zr", "1b", 0.5, 0.5, 0.7996], ["Cu", "1a", 0, 0, 0.6449], ["Cu", "1b", 0.5, 0.5, 0.1489]], "relaxed_in": "r²SCAN", "starting_structure": "a calculated one from the Open Quantum Materials Database"}, "ground_state": {"method": "r²SCAN", "program": "dft", "energy_above_hull_meV_per_atom": 79, "magnetic_order": "ferromagnetic"}, "notes_on_the_results": {"notes": ["The anisotropy is not settled, since the spins' response to spin–orbit coupling could not be solved.", "The remaining notes are on the crystal's structure and ground state.", "Another structure of this formula, one from Alexandria in space group P4/mmm, lies 49 meV per atom below the crystal."]}, "run_times": {"this_calculation": ["r²SCAN single point with force-theorem magnetic anisotropy, stopped by an error (6 atoms, 432 k-points, spin-polarised): 45 s on 16 vCPUs (Intel Xeon)."]}}